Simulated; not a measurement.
{"formula": "TlAgS", "space_group": "Pnma", "property": "large polarons", "method": {"name": "r²SCAN, by Fröhlich's model and Feynman's solution of it, from the band masses, the Born charges and the vibrations at Γ", "program": "dft", "known_error": "In our tests on six simple semiconductors and halides, the electrons' coupling lay within 20% of the value that follows from measurements in five (listed by Devreese, arXiv:cond-mat/0004497) and was half of it in CuCl (whose measured phonon we took from memory), and holes, edges of d or f bands and compounds of Pb, Bi or Po weren't tested."}, "notes": ["Spin–orbit coupling is left out. Where an edge is made of the levels of Tl, other than s levels, it can change that carrier's mass severalfold, and the other values change with the mass.", "Masses are in electron masses, at the polar phonons' energy from each band edge, and α is the Fröhlich coupling. The model leaves out short-range forces, which can trap a carrier whatever its α.", "Here k is in the reciprocal vectors of the cell that is given.", "The remaining notes are on the crystal's structure and ground state.", "r²SCAN puts Cu's and Ag's filled d levels too high, so such a compound's gap is typically 0.6 to 1.1 eV too narrow, and can close."], "caution": "Some of these results are doubtful; see the notes after them.", "structure": {"cell": {"a": 9.235, "b": 4.4, "c": 7.181}, "sites": [["Tl", "4c", -0.0011, 0.25, 0.2279], ["Ag", "4c", 0.2349, 0.25, 0.5721], ["S", "4c", 0.3053, 0.25, 0.9105]], "relaxed_in": "r²SCAN", "starting_structure": "a calculated one from the Materials Project"}, "values": {"electron_frohlich_coupling": 1.13, "electron_polaron_binding_meV": 21, "electron_polaron_mass_m_e": 0.46, "hole_frohlich_coupling": 1.73, "hole_polaron_binding_meV": 32, "hole_polaron_mass_m_e": 1.1, "mean_longitudinal_polar_phonon_meV": 18}, "ground_state": {"method": "r²SCAN", "program": "dft", "energy_above_hull_meV_per_atom": 13, "magnetic_order": "none"}, "notes_on_the_results": {"notes": ["ε∞ is 10.47 and ε₀ is 29.6, and 1/ε∞ − 1/ε₀, as a mean over directions, is 0.0618. The longitudinal polar modes that screen most lie between 7 and 31 meV. One mean stands for them only roughly.", "Electrons, at a point near k = (0.09, 0, 0): the conductivity mass is 0.36, and α uses ⟨√m⟩² = 0.40. Summed over the polar modes, α is 1.13, and with a mean phonon of 18 meV the length √(ħ/2mω) is 23.0 Å. The polaron is bound by 20.7 meV, and its mass is 0.46. With the band's anisotropy, the coupling adds to the polaron's mass, to first order, as α = 1.31 would in a round band. By direction and band, the masses run from about 0.19 to 1.1 or more, so one mass stands for them only roughly.", "Holes, at Γ: the conductivity mass is 0.71, and α uses ⟨√m⟩² = 0.91. Summed over the polar modes, α is 1.73, and with a mean phonon of 18 meV the length √(ħ/2mω) is 15.3 Å. The polaron is bound by 31.8 meV, and its mass is 1.1. With the band's anisotropy, the coupling adds to the polaron's mass, to first order, as α = 2.10 would in a round band. By direction and band, the masses run from about 0.40 to 4.4 or more, so one mass stands for them only roughly.", "Each band within 0.12 eV of an edge is calculated out to 0.4 Å⁻¹ from it, and interpolated smoothly between the calculated directions. The conductivity mass is from the carriers' mean squared speed in those bands, by Boltzmann's weights. Their kT is set to two fifths of the phonons' energy, so that a parabolic band's current would be carried at that energy.", "For the coupling and the range of masses, a band is taken as a parabola in each direction, which understates α and the polaron's mass where it flattens further out. Where it doesn't reach the phonons' energy, the parabola is fitted where it comes nearest to that, and is rough. In the coupling, a split-off band counts by its Boltzmann factor at 300 K, or is left out if it's over 0.04 eV away and flat in some direction. A polaron's mass is the conductivity mass times the factor that Feynman's whole solution gives for the ellipsoid that best fits its band.", "With so narrow a calculated gap, ε∞ and a light band's mass can be far off, and the polarons' values with them.", "The remaining notes are on the crystal's structure and ground state.", "The crystal's relaxation moved far from the starting structure."]}, "run_times": {"this_property": ["r²SCAN DFPT Γ-point phonons, permittivity and Born charges with their ground state (12 atoms, 144 k-points, further k-points of its own for the field's response): 2.1 min on 16 vCPUs (AMD EPYC).", "r²SCAN single point with band energies, 2 runs (12 atoms, 90 k-points): 9 s (bands at 98 k-points) and 9 s (bands at 56 k-points) on 16 vCPUs (AMD EPYC).", "r²SCAN single point with band energies (12 atoms, 90 k-points, bands at 7 k-points): 12 s on 4 vCPUs (AMD EPYC).", "Together these used 39 vCPU-minutes."]}}